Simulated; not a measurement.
{"formula": "Mg2NbPt3Sb3", "space_group": "Cc", "property": "refractive index and optical absorption", "method": {"name": "r²SCAN by independent particles, moved to HSE06's gap, without excitons, local fields, phonons or spin–orbit coupling", "program": "dft", "known_error": "In our tests on 54 crystals with direct gaps over 1.2 eV, it missed the refractive index measured below the gap by 3% on average, while Abbe numbers were about a quarter too high, and absorption near the edge was often only half the measured."}, "notes": ["If p, d or f levels of Pt and Sb form a band edge, spin–orbit coupling mixes them, which can brighten a weak or forbidden transition, though not one that parity forbids, and can shrink the spread between polarisations.", "The onsets share the error of HSE06's gap. In our tests on nine compounds of Pd, Pt or Ir without moments, none an oxide, fluoride or chloride, HSE06 missed the measured gap by 0.3 eV on average, either way.", "The remaining notes are on the crystal's structure and ground state.", "With spin–orbit coupling a gap in r²SCAN is usually too narrow, so it needn't be nearer the real one than the gap without."], "caution": "Some of these results are doubtful; see the notes after them.", "structure": {"cell": {"a": 7.697, "b": 13.323, "c": 7.701, "beta": 109.51}, "sites": [["Mg", "4a", 0, 0.0833, 0], ["Mg", "4a", 0.0049, 0.2515, 0.5005], ["Nb", "4a", 0.0047, 0.417, 0.0015], ["Pt", "4a", 0.3651, 0.416, 0.1221], ["Pt", "4a", 0.3837, 0.2425, 0.6231], ["Pt", "4a", 0.3882, 0.0755, 0.1353], ["Sb", "4a", 0.243, 0.0849, 0.7547], ["Sb", "4a", 0.2557, 0.2465, 0.25], ["Sb", "4a", 0.2617, 0.412, 0.7486]], "relaxed_in": "r²SCAN", "starting_structure": "a calculated one from the Open Quantum Materials Database"}, "values": {"refractive_index_at_long_wavelengths": 4.4, "electronic_permittivity": 19.3, "refractive_index_at_589_nm": 4.53, "refractive_index_at_589_nm_by_polarisation": {"at 9° from a": 4.32, "nearly perpendicular to the ab plane": 4.58, "along b": 4.67}, "birefringence_at_long_wavelengths": 0.095, "birefringence_at_589_nm": 0.346, "abbe_number": null, "onset_of_direct_absorption_at_1_per_μm_eV": 0.85, "onset_above_band_gap_eV": 0.08, "onset_of_direct_absorption_at_10_per_μm_eV": 1.2, "direct_absorption_at_589_nm_per_μm": 37, "efficiency_of_an_ideal_solar_cell_0.5_μm_thick_by_direct_absorption_percent": 23.8}, "ground_state": {"method": "r²SCAN", "program": "dft", "energy_above_hull_meV_per_atom": 0, "magnetic_order": "none"}, "notes_on_the_results": {"notes": ["Every transition is moved up by 0.25 eV, which makes the least direct gap 0.76 eV, as in HSE06. That is also its band gap.", "The transition across r²SCAN's least direct gap, at Γ, is weak: its Kane energy 2|p|²/m is 0.74 eV, as a mean over polarisations. The first transition at that point whose mean Kane energy is 1 eV or more lies 0.18 eV higher.", "Some polarisation reaches 1 per μm at 0.78 eV, and at 0.95 eV all of them do, a spread of 0.17 eV. The first polarisation lies at 15° from c and the last at 33° from a, 89° apart.", "Up to 8 eV, the mean ε₂, smoothed by 0.1 eV, has peaks of 22 at 2.8 eV and 13 at 5.0 eV.", "Light of 589 nm lies above the direct gap, so the index there is the real part of a complex one, which we haven't tested and which can change fast with the wavelength. The mean index doesn't rise from 656 nm to 486, where it is 4.67 and 4.60, so it has no Abbe number.", "Sunlight (AM1.5G) offers 57.0 mA/cm² above the band gap of 0.76 eV, of which a film 500 nm thick on a mirror, with no reflection at its front, absorbs 53.8. With only the radiative loss of a perfect absorber with that gap, a film's efficiency would be 23.8%.", "Spin–orbit coupling, which is left out, narrows the least direct gap by 0.12 eV, and may move the onsets by as much.", "The remaining notes are on the crystal's structure and ground state.", "The ground state's band edges weren't searched for again with spin–orbit coupling, so its gap with that may be too wide.", "Without spin–orbit coupling, a narrow gap in r²SCAN of a compound of Sb, Te, Hg or Tl can be too wide as well as too narrow."]}, "run_times": {"this_property": ["HSE06 single point with band energies (18 atoms, 36 k-points, bands at 4 k-points): 2.2 min on 16 vCPUs (Intel Xeon).", "r²SCAN single point with independent-particle optics (18 atoms, 100 k-points, 243 bands, k·p interpolation between the k-points): 1.7 min on 16 vCPUs (Intel Xeon).", "r²SCAN single point with independent-particle optics (18 atoms, 100 k-points, 1 k-point for the optics, 66 empty bands): 49 s on 16 vCPUs (Intel Xeon).", "Together these used 75 vCPU-minutes."]}}